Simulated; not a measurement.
{"film": "amorphous In–Ga–Zn oxide (In:Ga:Zn = 2:1:2)", "defect": "one added H", "method": "Plane-wave PAW DFT in VASP 6.6.1, with the potentials In_d, Ga_d_GW, Zn, O and H, at 450 eV, in a periodic amorphous cell of about 72 metal atoms, made self-consistent at the one k-point (¼, ¼, ¼). Each run begins with a rough one in PBEsol, which in a charged cell gives a BRMIX warning, as it starts from neutral atoms. Every run is a single point at a structure that r²SCAN relaxed in our DFT code, in a cell that a learned potential had quenched. A defect's structure is a minimum from a search about one site. It needn't be the lowest there, nor its charge the stable one. The cell has one defect for about 100 O, and a uniform background cancels any charge. Its O are matched to the perfect film's by the least movement, which also names any vacant site, and a distance from the defect is from the nearest of that site and its H. r²SCAN and LAK are meta-GGAs, and HSE06 is a screened hybrid. A quadrupole coupling, as NMR sees it, is C_Q = eQV_zz/h, where V_zz is the largest principal value in size of the electric field gradient at the nucleus, with the atoms at rest and no spin. η is that tensor's asymmetry, from 0 to 1, and near 1 the sign of C_Q means little. Q is 2.85783 for ²H, −25.58 for ¹⁷O, 772 for ¹¹⁵In, 107 for ⁷¹Ga and 122 for ⁶⁷Zn, in mb (Pyykkö, Mol. Phys. 116, 1328, 2018), the last good to 8%. The cores are frozen, so their polarisation is left out. The atoms described are any H, any hydroxyl's O, the nearest metal to any H on metal and, where electrons are trapped, the nearby metal or pair of metals whose spheres gain most s electrons in r²SCAN. Beside an H, those must also match the metals that hold the electrons in our DFT code. If that leaves no O or no metal, the most changed one is added, which is that within 4 Å whose 1s level the defect moves most, up or down. In, Ga and Zn count as bonded to O within 2.65, 2.35 and 2.5 Å, and to H within 2.45, 2.2 and 2.25, and H to O within 1.3.", "film's_making": "The film is modelled by 7 cubic, periodic and stoichiometric cells of 161 atoms, with no surface and no hydrogen of their own. A learned potential cooled each from a melt, at 10 K/ps from 1,900 to 700 K, at no pressure. 1 more of this film's cells was dropped for beginning to crystallise. r²SCAN relaxed the cells to zero pressure, though a cube keeps a shear stress of about 1 GPa, and aged them: it put a vacancy (neutral, and +2) or a proton at each O, or a hydride beside each metal atom, relaxed, undid that and relaxed again, and kept any form that was over 0.04 eV lower with no O–O or metal–metal bond. A wider search can still find lower ones. A sputtered or ALD film isn't made so, and its structure may differ.", "known_errors": "Against PySCF's r²SCAN with all electrons in 11 small molecules, the gradients at In, Ga and Zn were on average 10 to 12% too small with the usual potentials, and 2 to 4% with semicore ones, which free the next s and p shells. With either they were about 4% too small at O, and 3% too large at H. In four cells of amorphous InGaZnO₄, semicore potentials raised In's by 10%, Ga's by 9% and Zn's by 4%. No value here is corrected for that. In five defects' cells with the usual potentials, a cutoff of 600 eV or four k-points moved an element's in r²SCAN by under 1% on average. No larger cell was tried, and no second code has repeated a film.", "lab_check": "Against seven measured couplings of Zn, Ga and O in crystalline oxides and hydroxides, r²SCAN's median miss was 20%, which misses our bar of 15%, LAK's 20% and HSE06's 18%. r²SCAN's were 20 to 26% too small at three Ga, 43% at the one Zn, and up to 17% too large at three O. With semicore potentials, which we tried afterwards, its median miss was 18%. We found none at In or H, or in a film.", "series": "Quadrupole couplings: added H atoms in amorphous In–Ga–Zn oxide (In:Ga:Zn = 2:1:2)", "cell": {"name": "cell 5, site 114", "atoms_with_no_defect": "In28 Ga14 Zn28 O91", "side_Å": 12.76, "film's_density_g/cm³": 6.03}, "charge": "+1", "hydrogen_is": "a hydroxyl", "atoms_within_4_Å_of_the_defect_or_described_below,_by_their_numbers_in_this_cell,_xyz_in_Å": "H 161: 0.00 0.00 0.00; O 71: -0.72 0.70 -0.15; O 90: 1.12 -1.16 -0.07; In 11: 0.46 2.08 -1.54; Zn 67: -1.07 2.03 1.34; In 5: -2.61 -0.28 -0.48; Ga 28: 0.92 -1.97 1.59; O 76: 2.26 1.42 -0.74; O 83: -1.82 -2.25 -0.26; In 26: -0.04 -2.81 -1.11; O 114: -0.74 -2.04 2.45; In 13: 3.20 -0.58 -0.40; O 104: 0.60 0.75 -3.16; O 125: -1.02 0.98 3.01; O 149: -0.21 3.36 0.20; Ga 39: 2.75 2.15 0.88; O 136: -2.33 -0.38 -2.73; O 111: 2.23 -1.16 2.63; Ga 41: -0.67 -0.53 -3.55; O 91: 1.93 1.83 2.53; O 108: -3.32 -0.45 1.55; O 155: -1.43 2.69 -2.28; Ga 33: -1.04 -0.74 3.68; O 86: 0.82 -3.71 0.90; O 116: -0.11 -2.25 -3.22", "nuclei": [{"nucleus": "²H of atom 161", "is": "a hydroxyl's H", "neighbours_(and_how_many_O_each_metal_has)": "nearest O at 1.011 and 1.61 Å; its O has Zn at 2.03 Å (4 O), In at 2.15 Å (6 O), In at 2.29 Å (6 O)", "C_Q_MHz": {"r²SCAN": 0.172, "LAK": 0.169, "HSE06": 0.172}, "η": {"r²SCAN": 0.04, "LAK": 0.04, "HSE06": 0.04}}, {"nucleus": "¹⁷O of atom 71", "is": "a hydroxyl's O", "neighbours_(and_how_many_O_each_metal_has)": "Zn at 2.03 Å (4 O), In at 2.15 Å (6 O), In at 2.29 Å (6 O); H at 1.011 Å", "from_the_defect_Å": 1.01, "in_the_perfect_film": "Zn at 1.90 Å (4 O), In at 2.04 Å (6 O), In at 2.08 Å (5 O)", "moved_from_there_Å": 0.19, "in_the_perfect_film_in_r²SCAN": {"C_Q_MHz": 4.34, "η": 0.35}, "C_Q_MHz": {"r²SCAN": -4.13, "LAK": -4.36, "HSE06": -4.15}, "η": {"r²SCAN": 0.37, "LAK": 0.29, "HSE06": 0.42}}, {"nucleus": "⁶⁷Zn of atom 67", "is": "the most changed metal within 4 Å", "neighbours": "O at 1.95, 1.97, 2.03 and 2.07 Å; nearest metal Zn at 2.88 Å", "from_the_defect_Å": 2.66, "in_the_perfect_film": "O at 1.90, 1.99, 2.02 and 2.04 Å; nearest metal Zn at 2.93 Å", "moved_from_there_Å": 0.12, "in_the_perfect_film_in_r²SCAN": {"C_Q_MHz": 29.9, "η": 0.33}, "C_Q_MHz": {"r²SCAN": 30.9, "LAK": 31.5, "HSE06": 31.0}, "η": {"r²SCAN": 0.64, "LAK": 0.65, "HSE06": 0.69}}], "other_atoms_within_4_Å": {"columns": "the atom (and its neighbours), its distance from the defect in Å, C_Q in MHz in the perfect film in r²SCAN, the same here in r²SCAN, LAK and HSE06, and η here in r²SCAN", "rows": ["O 90 (In2Ga) 1.61 5.93 3.62 3.46 3.75 0.54", "In 11 (6 O, was 5 O) 2.63 243 286 285 303 0.67", "In 5 (6 O) 2.67 -145 -100 -100 -106 0.47", "Ga 28 (4 O) 2.69 23.3 19.2 19.1 19.8 0.03", "O 76 (In2Ga) 2.77 4.59 4.94 4.58 5.18 0.31", "O 83 (In3Zn) 2.91 -2.66 2.18 2.00 2.32 0.78", "In 26 (6 O, was 5 O) 3.02 -309 -338 -337 -356 0.56", "O 114 (Ga2Zn) 3.27 5.56 5.43 5.12 5.59 0.24", "In 13 (5 O) 3.28 -142 -165 -160 -177 0.49", "O 104 (InGaZn) 3.30 5.55 5.40 4.96 5.67 0.80", "O 125 (InGaZn2) 3.32 4.11 3.74 -3.56 3.89 1.00", "O 149 (In2Zn2) 3.37 -1.51 -1.14 -1.00 -1.22 0.52", "Ga 39 (4 O) 3.60 27.0 26.0 25.9 26.8 0.15", "O 136 (In2GaZn) 3.61 -3.48 -3.29 -3.14 -3.44 0.59", "O 111 (InGa2) 3.64 5.31 5.15 4.79 5.42 0.57", "Ga 41 (4 O) 3.65 17.4 18.1 18.2 18.8 0.34", "O 91 (InGaZn) 3.67 5.52 5.50 5.04 5.76 0.80", "O 108 (In3) 3.69 3.98 4.38 4.06 4.65 0.34", "O 155 (InZn3) 3.81 -1.98 -1.81 -1.71 -1.87 0.68", "Ga 33 (4 O) 3.90 15.8 14.6 14.6 15.0 0.60", "O 86 (In2GaZn) 3.91 -2.98 -2.82 -2.69 -2.97 0.73", "O 116 (In2Ga) 3.93 5.57 5.53 5.09 5.82 0.62"]}, "run_times": ["r²SCAN ground state, with core levels and field gradients, in VASP, 2 runs (161 to 162 atoms): 564 to 652 s each on 16 vCPUs (AMD EPYC).", "LAK ground state, with core levels and field gradients, in VASP (162 atoms): 783 s on 16 vCPUs (AMD EPYC).", "HSE06 ground state, with core levels and field gradients, in VASP (162 atoms): 2,828 s on 16 vCPUs (AMD EPYC)."]}